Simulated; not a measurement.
{"formula": "BaGa(BO3)F2", "space_group": "P6_3/m", "property": "point defect", "of": {"defect": "B vacancy"}, "method": {"name": "r²SCAN supercell at one k-point, searched from several starting structures in PBEsol, corrected for its size, and set against HSE06's band edges", "program": "VASP 6.6.1, with our DFT code for the band edges and the permittivity, and pydefect 0.10.1 for the correction", "known_error": "This sort of defect wasn't checked systematically, but donors' levels deeper than 0.1 eV were 0.4 eV from measured ones on average, and anion vacancies' 0.6 eV; formation energies were 0.5 eV off for Schottky and Frenkel pairs, nearly all in halides, and a like calculation of neutral oxygen vacancies was 0.8 eV off."}, "notes": ["Charges from +3 to −3 were calculated, in a supercell of 64 atoms whose images lie 9.6 Å apart. There, at one mean-value k-point, away from Γ, VASP relaxed 36 defect structures with PBEsol, and then, with r²SCAN, the best at each charge that the defect held. A relaxation stops, often at its first step in the second functional, once it is predicted to gain under 4 meV more in the first or 8 meV in the second, and that gain is counted. One that runs out of steps may have up to 50 meV left. The size correction (after Kumagai and Oba) uses a static permittivity of 9.4 to 10.1 by axis.", "At a charge of −1 or above, the vacancy's holes can bond the anions around it in many ways. So further starting structures brought those anions together, or moved one towards the empty site. The most promising new structures, if any, were also relaxed in r²SCAN, and count where it finds them clearly lower. A still lower one isn't ruled out.", "The remaining notes are on the crystal's structure and ground state.", "The gap in r²SCAN is typically 20 to 30% too narrow, by our tests."], "caution": "Some of these results are doubtful; see the notes after them.", "values": {"host_band_gap_eV": 7.21, "stable_charges": [2, 1, -1, -3], "further_charges_may_be_stable": true, "transition_levels": [{"charges": "+2/+1", "above_valence_band_eV": 1.76, "below_conduction_band_eV": 5.45}, {"charges": "+1/-1", "above_valence_band_eV": 2.96, "below_conduction_band_eV": 4.25}, {"charges": "-1/-3", "above_valence_band_eV": 4.12, "below_conduction_band_eV": 3.09}], "formation_energy_with_fermi_level_at_valence_band_top_eV": {"+3": 0.57, "+2": 0.48, "+1": 2.25, "0": 5.3, "-1": 8.17, "-2": 12.36, "-3": 16.41}, "formation_energy_with_fermi_level_in_mid_gap_eV": 4.57, "growth_for_these_energies": {"favours_the_defect": "most", "chemical_potentials_from_elements_at_0_K_eV": {"B": -5.03}, "in_equilibrium_with": ["O₂ gas at 1000 K and 1 bar", "solid BaF₂ from the Materials Project", "solid Ga₂O₃ from the Materials Project"]}, "opposite_growth": {"chemical_potentials_from_elements_at_0_K_eV": {"B": -1.19}, "in_equilibrium_with": ["elemental Ga", "solid BaB₂O₃F₂ from our own calculations"], "adds_to_formation_energy_eV": 3.84}, "unpaired_electrons": {"+2": 1, "+1": 0, "-1": 0, "-3": 0}, "capture_of_a_carrier": {"charge_before": -3, "captures": "hole", "zero_phonon_line_eV": 4.05, "relaxation_energy_eV": 1.11, "mean_phonon_energy_meV": 37, "huang_rhys_factor": 30.3, "classical_barrier_to_nonradiative_capture_eV": 1.94, "emission_peak_if_radiative_eV": 2.93, "emission_width_at_300_K_eV": 0.61}}, "structure": {"cell": {"a": 4.894, "c": 9.579}, "sites": [["Ba", "2b", 0, 0, 0], ["Ga", "2c", "1/3", "2/3", 0.25], ["B", "2d", "2/3", "1/3", 0.25], ["O", "6h", 0.3753, 0.0652, 0.25], ["F", "4f", "1/3", "2/3", 0.0457]], "relaxed_in": "r²SCAN", "starting_structure": "a measured one from the Crystallography Open Database"}, "ground_state": {"method": "r²SCAN", "program": "our DFT code", "energy_above_hull_meV_per_atom": 0, "magnetic_order": "none"}, "notes_on_the_results": {"notes": ["Aligned by the mean electrostatic potential, HSE06's valence-band top lies 0.86 eV below r²SCAN's, and its conduction-band bottom 0.37 eV above r²SCAN's, whose gap is 5.98 eV with the supercell's settings. Unless it is said below, a deep level stays put while those edges move, so its depth changes by that edge's shift.", "The level (+1/−1) takes more than one electron at once, but there the charge 0 lies 0.09 eV higher, so near that a negative U isn't shown. The level (−1/−3) takes more than one electron at once, but there the charge −2 lies 0.07 eV higher, so near that a negative U isn't shown.", "At a charge of −3, its 3 nearest O (at first 1.37 Å away) move about 0.25 Å outwards. At a charge of −1, one Ga atom nearby moves 1.1 Å towards the site, and then has 3 O at 1.84 to 1.92 Å and 2 F at 1.91 Å, and two O have formed a bond of 1.49 Å. At a charge of +1, one O atom nearby moves 1.2 Å, into the empty site, and then has 2 O at 1.43 to 1.47 Å. At a charge of +2, with one unpaired electron and 96% of the atoms' spin on three O, one O atom nearby moves 1.3 Å, into the empty site, and then has 2 O at 1.31 to 1.38 Å.", "At a charge of +3 it or the atoms near it can rearrange, but the best such structure that was found misses being stable by 0.09 eV where it comes nearest: one O atom nearby moves 1.3 Å, into the empty site, and then has 2 O at 1.26 to 1.30 Å.", "At a charge of −3 the defect can capture a hole from the valence-band top, which frees 4.05 eV. The atoms then move, by 3.5 amu^½ Å in mass-weighted distance, and give 1.11 eV to phonons, so the emission peaks at 2.93 eV. Of that relaxation, 0.45 eV is the correction for the cell's size, mostly for the ions' polarisation beyond it. The motion and its forces are only those within the cell. By the forces that set off that motion, the phonons' mean energy is 37 meV, and so the Huang–Rhys factor is 30. That makes the band 0.48 eV wide at half its height in the cold, and 0.61 eV at 300 K. The two states' parabolas cross 1.9 eV up, which is the classical barrier to capture without light. Any error in HSE06's gap passes into these energies. This capture is at the level (−2/−3), 4.05 eV above the valence-band top and 3.17 eV below the conduction-band bottom. That isn't among the levels above, since the state at a charge of −2 misses being stable by 0.07 eV where it comes nearest. In that state, with one unpaired electron and 90% of the atoms' spin on two O, its 3 nearest O (at first 1.37 Å away) move about 0.15 Å outwards. Stiff modes rule the phonons' mean energy, so the Huang–Rhys factor is a lower bound. The hole is taken from its band's edge, though by this method it first traps itself in this crystal, by 1.03 eV, which would lower the zero-phonon line by as much. In our tests in GaN, this method's emission peaks were 0.15 to 0.9 eV too low.", "F₂ and O₂ are taken as no richer than at 1000 K and 1 bar, and all else is at 0 K. With the Fermi level less than 1.74 eV below the conduction-band bottom its energy is below zero, so it would form until it had pushed the Fermi level back.", "The size correction reaches 2.5 eV, so the energy at a charge of −3 is less sure. Only the nearest neighbours are listed, so longer bonds may be left out. HSE06 often makes so wide a gap too narrow, by a few tenths of an eV or, in the widest, by over 2 eV, so levels may lie further from one edge or both than is given, and one just inside the true gap may be missed. The edges' error also passes into the formation energies of charged states, and of those with a shallow or localised carrier."]}, "run_times": {"this_property": ["Our DFT code, r²SCAN single point (16 atoms, 75 k-points): 12 s on 4 vCPUs (AMD EPYC).", "Our DFT code, HSE06 single point with band energies (16 atoms, 32 k-points, bands at 1 k-point): 29 s on 16 vCPUs (AMD EPYC).", "Our DFT code, r²SCAN single point with band energies (16 atoms, 108 k-points, bands at 4 k-points): 19 s on 4 vCPUs (Intel Xeon).", "Our DFT code, r²SCAN DFPT Γ-point phonons, permittivity and Born charges with their ground state (16 atoms, 75 k-points, further k-points of its own for the field's response): 20 s on 16 vCPUs (AMD EPYC).", "pydefect, finite-size charge corrections, 39 runs: 2 to 3 s each on 4 vCPUs, summing to 91 s.", "Its runs, timed or not, include those on the perfect crystal, and any on an element, but not those behind its hull of competing phases."]}}